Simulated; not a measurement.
{"formula": "RbCu2IBr2", "space_group": "P2_1/m", "property": "relaxed structure and formation energy", "method": {"name": "r²SCAN+rVV10", "program": "dft"}, "notes": ["A learned potential took the relaxation's first steps, and DFT finished it. No distortion of lower symmetry was looked for, except any that an order of spins or orbitals brings, so the crystal may be unstable against one.", "The values with spin–orbit coupling rest on a further run, with no atom moved. All the others leave it out.", "The hull is built from a list of measured and predicted phases of these elements, in the same method. Most of those were relaxed by a learned potential and then loosely by DFT, which in a few left the potential's cell as it was.", "In our tests the cohesive energies of 22 transition metals missed by 0.4 eV per atom on average, and a compound carries its elements' errors in proportion.", "A label such as Br1 counts that element's sites, in the structure's order.", "The formation energy is relative to bcc Rb, fcc Cu, solid I₂ and solid Br₂.", "Our list of phases has no other structure of this formula, so none was compared.", "r²SCAN binds monovalent Cu in halides too weakly against divalent Cu and the metal, by 0.3 to 0.5 eV for each Cu atom in our tests against measurement. So it makes the real CuCl, CuBr and CuI unstable, and halides with less Cu too stable.", "r²SCAN+rVV10 puts Cu's and Ag's filled d levels too high, so such a compound's gap is typically 1 to 2 eV too narrow, and can close."], "structure": {"cell": {"a": 7.845, "b": 5.453, "c": 8.429, "beta": 109.66}, "sites": [["Rb", "2e", 0.1676, 0.25, 0.3491], ["Cu", "4f", 0.3904, 0.5002, 0.848], ["I", "2e", 0.6952, 0.25, 0.9172], ["Br", "2e", 0.109, 0.25, 0.7341], ["Br", "2e", 0.6185, 0.25, 0.4]], "relaxed_in": "r²SCAN+rVV10", "before_relaxation": {"source": "a calculated one from the Open Quantum Materials Database", "space_group": "P2_1/m", "cell": {"a": 7.942, "b": 5.568, "c": 9.077, "beta": 110.16}, "sites": [["Rb", "2e", 0.1751, 0.25, 0.3804], ["Cu", "4f", 0.3892, 0.5003, 0.8555], ["I", "2e", 0.69, 0.25, 0.9268], ["Br", "2e", 0.1073, 0.25, 0.7404], ["Br", "2e", 0.6129, 0.25, 0.3768]]}}, "values": {"formation_energy_eV_per_atom": -0.848, "energy_above_hull_meV_per_atom": 0, "cohesive_energy_eV_per_atom": 3.1, "band_gap_eV": 2.29, "gap_is_direct": true, "least_direct_gap_eV": 2.29, "density_g_per_cm3": 4.88, "volume_Å3_per_atom": 28.3, "magnetic_order": "none", "formation_energy_with_spin_orbit_eV_per_atom": -0.842, "band_gap_with_spin_orbit_eV": 2.24, "least_direct_gap_with_spin_orbit_eV": 2.24, "dimensions_of_bonding": 3, "is_polar": false, "nearest_neighbours_Å": {"Cu–Br": 2.48, "Cu–I": 2.64, "Rb–Br": 3.41}, "neighbours": {"Rb": "6 Br at 3.41 to 3.51 Å, 3 I (2 at 3.91 and 1 at 4.23 Å) and 2 Cu at 4.20 Å", "Cu": "2 Br at 2.48 and 2.50 Å, 3 Cu (1 at 2.56, 1 at 2.72 and 1 at 2.73 Å) and 2 I at 2.64 and 2.67 Å [CuBr₂I₂ tetrahedron, angles 99 to 122°]", "I": "4 Cu (2 at 2.64 and 2 at 2.67 Å) and 3 Rb (2 at 3.91 and 1 at 4.23 Å)", "Br1": "2 Cu at 2.50 Å (66° apart) and 3 Rb (2 at 3.41 and 1 at 3.43 Å)", "Br2": "2 Cu at 2.48 Å (67° apart) and 3 Rb (1 at 3.42 and 2 at 3.51 Å)"}, "lowest_mixture_of_other_formulas": [{"formula": "Rb2CuBr3", "space_group": "Pnma", "share_of_atoms": 0.5, "formation_energy_eV_per_atom": -1.446, "structure_is_from": "the Materials Project"}, {"formula": "Cu4I5", "space_group": "I-4", "share_of_atoms": 0.3, "formation_energy_eV_per_atom": -0.215, "structure_is_from": "OQMD"}, {"formula": "Cu3Br4", "space_group": "P-43m", "share_of_atoms": 0.146, "formation_energy_eV_per_atom": -0.405, "structure_is_from": "OQMD"}, {"formula": "Cu", "share_of_atoms": 0.054}], "energy_above_that_mixture_meV_per_atom": -2}, "notes_on_the_results": {"notes": ["Through its 2 I and 2 Br, Cu shares edges with 3 Cu, and corners with 2 Cu (Cu–I–Cu 90°). That count leaves out Rb.", "No moments survive from a start with parallel spins.", "The band gap is direct, at Γ."], "on_the_method": {"known_error": "On compounds with a large volume per atom in our tests, it missed measured formation enthalpies by 0.06 eV per atom and volumes by 1.7% on average. Its competing phases and elements may have used any of our builds. Put on one zero, their energies agreed within 0.13 meV per atom in nine of ten, but about one magnetic run in fifty ended in another state."}}, "run_times": {"relaxation_and_ground_state": ["The learned potential PET-MAD, first guess at the structure, which DFT may not use (12 atoms): 10 s on 4 vCPUs (Intel Xeon).", "r²SCAN+rVV10 single point, 2 runs (12 atoms, 24 k-points): 17 s (spin-polarised) and 17 s on 4 vCPUs (Intel Xeon).", "r²SCAN+rVV10 single point (12 atoms, 120 k-points): 12 s on 16 vCPUs (Intel Xeon).", "r²SCAN+rVV10 relaxation (12 atoms, 24 k-points, 7 steps): 6 s on 16 vCPUs (AMD EPYC).", "r²SCAN+rVV10 single point with band energies (12 atoms, 32 k-points, bands at 75 k-points): 24 s on 16 vCPUs (Intel Xeon).", "r²SCAN+rVV10 single point with band energies (12 atoms, 32 k-points, bands at 5 k-points): 22 s on 4 vCPUs (Intel Xeon).", "r²SCAN+rVV10+SOC single point with band energies (12 atoms, 24 k-points, bands at 12 k-points): 21 s on 16 vCPUs (Intel Xeon).", "Together these used 21 vCPU-minutes."]}}